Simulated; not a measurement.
{"formula": "Ti4CoZn", "space_group": "P4/mmm", "property": "altermagnetism and spin splitting", "method": {"name": "r²SCAN", "program": "dft", "known_error": "Its classing of a given order agreed with a second analysis for all 137 antiferromagnets in our tests, so it is as sure as the calculated order and structure."}, "notes": ["The remaining notes are on the crystal's structure and ground state.", "r²SCAN can give a metal moments that are too large, or that the real one lacks, and can choose the wrong order."], "caution": "The crystal's structure or ground state is in some doubt; see the notes after the results.", "structure": {"cell": {"a": 2.988, "c": 10.241}, "sites": [["Ti", "2g", 0, 0, 0.3272], ["Ti", "2h", 0.5, 0.5, 0.1467], ["Co", "1a", 0, 0, 0], ["Zn", "1d", 0.5, 0.5, 0.5]], "relaxed_in": "r²SCAN", "starting_structure": "a calculated one from the Open Quantum Materials Database"}, "values": {"is_altermagnet": false, "largest_spin_moment_within_a_sphere_μB": 1.24}, "ground_state": {"method": "r²SCAN", "program": "dft", "energy_above_hull_meV_per_atom": 0, "magnetic_order": "antiferromagnetic", "kind_of_order_is_decided_in_this_method": false}, "notes_on_the_results": {"notes": ["In the calculated order, spins are parallel out to 9.45 Å, and opposed in all of the Co–Co pairs at 10.24 Å and in all at 10.67 Å. The real crystal's pattern can be another.", "It isn't an altermagnet, since a translation takes one spin's atoms to the other's, which makes the two spins' bands the same at every k-point. None of the orders that were searched is one.", "The remaining notes are on the crystal's structure and ground state.", "The magnetic order is undecided, since the lowest states are too close to rank with confidence."]}}